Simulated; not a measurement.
{"material": "amorphous Si₄₆Se₅₄", "family": "selector and phase-change alloys", "design": {"base": "Se", "second": "Si", "second_percent": 46, "third": null, "third_percent": 0, "fourth": null, "fourth_percent": 0}, "nominal_atomic_percent": {"Se": 54.0, "Si": 46.0}, "method": "A learned potential (a NEP) cooled 6 melts of about 100 atoms (starting temperature 1200 K) at 0.7 K/ps, under 0.3 GPa, and another, PET-MAD, annealed them. r²SCAN+rVV10 then relaxed each glass's atoms and volume at 0 K. The melts were cooled under a load, which was chosen to bring six trial glasses near their measured densities. So fast a quench leaves more disorder than a real glass has, and the composition may really crystallise or unmix. VASP then calculated the cells in r²SCAN+rVV10 at one k-point, without spin. A cell counts as relaxed if no force is over 0.15 eV/Å. A learned potential proposes how the ions follow a strain or a field, and directions in which it slides are pinned. That can leave one cell's modulus a fifth too high. The moduli are Voigt's averages, an upper bound. Neighbours are counted within 0.4 Å of the sum of their covalent radii but not across four-membered rings, and their means are over the atoms. The mean bond length averages each kind of bond's median. The formation energy is from the elements' crystals and molecules, whose runs had their own cutoff and k-meshes, with no correction. The electrons' responses are plain r²SCAN's. The spectrum is of independent electrons on a finer mesh, with the empty bands raised by HSE06's shift. Tauc's line is fitted where α is 100,000 to 400,000 per cm. The index is at 1550 nm, from that spectrum alone. The index leaves out the defects' absorption, below the Tauc gap or under 0.25 eV in r²SCAN. A nearly gapless cell's index can be a fifth from the others'.", "check_against_measurements": {"summary": "Against measurements on chalcogenide films and glasses, this method's mean error, and its root-mean-square error in a change, were: density 3% low and 4% (32 cases, and 1 with no value); Young's modulus 14% low and 20% (32 cases); index 7% high and 11% (18 cases); dielectric constant κ 4% high and 24% (8 cases, and 2 with no value); Tauc gap 22% low and 29% (27 cases). Over amorphous materials of all sorts, they were 1% high and 2% for 50 bond lengths, and 1% high and 13% for 53 coordination numbers. Between like materials the Tauc gap did no better than predicting no change. There were too few cases to judge dielectric constant κ. No formation energy or thermal conductivity was compared.", "properties": {"density": {"bar": "met", "least_change_taken_as_resolved": "10%"}, "Young's modulus": {"bar": "missed, with an error in a change of 20%, against a bar of 13% and 44% for predicting no change", "least_change_taken_as_resolved": "22%"}, "refractive index": {"bar": "missed, with an error in a change of 11%, against a bar of 3.5% and 22% for predicting no change", "least_change_taken_as_resolved": "13%"}, "mean bond length": {"bar": "missed, with an error in a change of 2.7% among films, against a bar of 2% and 22% for predicting no change", "least_change_taken_as_resolved": "4%"}, "mean coordination number": {"bar": "missed, with an error in a change of 13% (15% among films), against a bar of 10% and 69% for predicting no change", "least_change_taken_as_resolved": "17%"}}, "failed": {"Tauc gap, between like materials": "an error in a change of 29%, against a bar of 9% and 24% for predicting no change"}}, "remarks": ["Tauc's line is fitted to the cells' mean r²SCAN spectrum of independent electrons, raised by that much, where α is 100,000 to 400,000 cm⁻¹."], "density_g_per_cm3": {"mean": 3.222, "standard_error": 0.07, "cells": 6}, "youngs_modulus_gpa": {"mean": 28.066, "standard_error": 1.462, "cells": 6}, "refractive_index": {"mean": 2.411, "standard_error": 0.046, "cells": 4}, "static_dielectric_constant": {"mean": 7.503, "standard_error": 0.435, "cells": 4}, "tauc_gap_ev": {"mean": 2.107, "standard_error": 0.059, "cells": 4}, "mean_coordination": {"mean": 2.923, "standard_error": 0.003, "cells": 6}, "mean_bond_length_angstrom": {"mean": 2.316, "standard_error": 0.001, "cells": 6}, "formation_energy_ev_per_atom": {"mean": -0.272, "standard_error": 0.004, "cells": 6}, "reuss_lower_bound_on_youngs_modulus_gpa": 25.746, "neighbours": {"Se": {"Si": {"number": 2.034, "median_distance_angstrom": 2.3}}, "Si": {"Se": {"number": 2.388, "median_distance_angstrom": 2.3}, "Si": {"number": 1.58, "median_distance_angstrom": 2.363}}}, "spectrum": {"note": "Near and below the gap it includes the defect states that so fast a quench leaves.", "photon_energy_ev": [1.1, 1.6, 2.1, 2.6, 3.1, 3.6, 4.1, 4.6, 5.1], "epsilon_2": [0.0, 0.284, 0.412, 1.084, 2.252, 3.984, 5.316, 6.742, 7.906]}, "notes_on_the_results": {"remarks": ["HSE06's highest filled and lowest empty levels at Γ, which may be a defect's, lie 1.31, 1.48, 2.11, 1.27 eV apart in the cells. It puts the six levels on each side of the gap 0.52 eV further apart, on average, than r²SCAN does.", "The cells' own indices are 2.430, 2.482, 2.271, 2.457, and those cells' mean density is 3.235 g/cm³."]}, "run_times": ["melt and quench on a learned NEP in LAMMPS, and an anneal on PET-MAD-S 1.6, 6 runs (100 atoms): 704 to 784 s each on 4 vCPUs (Intel Xeon).", "r²SCAN+rVV10 relaxation in VASP, 6 runs (100 atoms): 498 to 1,082 s each on 16 vCPUs (AMD EPYC, Intel Xeon).", "r²SCAN response to a field in VASP, 4 runs (100 atoms): 1,258 to 2,238 s each on 16 vCPUs (AMD EPYC, Intel Xeon).", "r²SCAN+rVV10 force constants in VASP, 4 runs (100 atoms): 417 to 714 s each on 16 vCPUs (AMD EPYC, Intel Xeon).", "r²SCAN+rVV10 elastic constants in VASP, 6 runs (100 atoms): 905 to 1,421 s each on 16 vCPUs (AMD EPYC, Intel Xeon).", "HSE06 levels in VASP, 4 runs (100 atoms): 92 to 186 s each on 16 vCPUs (AMD EPYC, Intel Xeon).", "r²SCAN optical spectrum in VASP, 4 runs (100 atoms): 433 to 584 s each on 16 vCPUs (AMD EPYC, Intel Xeon)."]}